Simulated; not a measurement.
{"formula": "CeMg3", "space_group": "Fm-3m", "property": "orbital make-up of the electronic states", "method": {"name": "r²SCAN, with Löwdin's projections of the states", "program": "our DFT code", "known_error": "In our tests on 61 crystals, our DFT code and VASP agreed within 0.05 eV on a centre and 1 point on a share nine times in ten, but another choice of orbitals often changes a share by 10 to 60% of itself, and typically moves a centre by 0.1 eV, or by 0.3 for an early metal's d and 0.7 for a metal's p."}, "notes": ["Our DFT code projects the states on free atoms' orbitals, made orthogonal by Löwdin's method, and our own script averages over energy, so counts and shares are approximate.", "A shell's centre is the mean energy of the middle 80% of its filled states, over all its element's atoms, and its marks are the means around their 10% and 90% points. Its count includes its share of the bonds, so a formally empty shell has one too.", "Energies are from the Fermi level, and states are counted down to −12 eV, or −17 for Ce 5d. A shell may have gaps between its marks, so its centre is a mean and needn't be a level. Weight in a distant band can pull a mark far out, and the centre too.", "Densities of states are of both spins, and are converged to about 5%, except beside narrow peaks and in dips. Those at the Fermi level are averaged over about 0.1 eV, so beside a steep edge they take in its tail.", "The rest of the states lies in shells that aren't named, such as most elements' outer s, or in no orbital, as between the atoms. Most metals' empty p shells aren't projected on, so their neighbours' counts and shares take in part of that weight.", "The d shell of Ce is wide enough to take in part of the neighbours' states, so its weight in the filled states and at the Fermi level can be too high.", "These states are calculated without spin–orbit coupling, which would split Ce 4f.", "The remaining notes are on the crystal's structure and ground state.", "r²SCAN leaves the 4f electron of trivalent Ce at the Fermi level, which can make an insulator a metal. A partly filled 4f shell has several states in r²SCAN, and a calculation can end in one that is up to 0.1 eV per atom above the lowest.", "r²SCAN can give a metal moments that are too large, or that the real one lacks, and can choose the wrong order."], "caution": "The crystal's structure or ground state is in some doubt; see the notes after the results.", "structure": {"cell": {"a": 7.428}, "sites": [["Ce", "4a", 0, 0, 0], ["Mg", "4b", 0.5, 0.5, 0.5], ["Mg", "8c", 0.25, 0.25, 0.25]], "relaxed_in": "r²SCAN", "starting_structure": "a measured one from the Crystallography Open Database"}, "values": {"filled_shells": {"Ce 5d": {"electrons_per_atom": 3.5, "centre_eV": -1.47, "lower_mark_eV": -3.1, "upper_mark_eV": -0.4}, "Ce 4f": {"electrons_per_atom": 1.2, "centre_eV": -0.53, "lower_mark_eV": -0.9, "upper_mark_eV": -0.2}}, "states_at_the_fermi_level_per_eV_per_atom": 0.57, "mean_states_per_eV_per_atom_in_ranges_from_the_fermi_level": {"−1.5 to 0 eV": 0.76, "−0.3 to 0 eV": 0.48, "0 to 0.3 eV": 0.72, "0 to 1.5 eV": 2.14}, "shares_at_the_fermi_level_percent": {"Ce 5d": 40, "Ce 4f": 30, "the rest": 30}, "states_at_the_fermi_level_per_eV_per_atom_of_its_element": {"Ce 5d": 0.9, "Ce 4f": 0.68}}, "ground_state": {"method": "r²SCAN", "program": "our DFT code", "energy_above_hull_meV_per_atom": 0, "magnetic_order": "antiferromagnetic", "kind_of_order_is_decided_in_this_method": false}, "notes_on_the_results": {"notes": ["Within 1.5 eV of the Fermi level the density of states, per eV and atom and averaged over about 0.1 eV, is highest (5.69) at +1.40 eV. Within 1.5 eV of the Fermi level it is lowest (0.36) at the lower end of that range.", "The remaining notes are on the crystal's structure and ground state.", "Learned potentials relaxed some other structures of this formula and put them higher, and DFT didn't calculate them, so one may still be lower.", "The magnetic order is undecided, since the states that were compared may fill their orbitals differently."]}, "run_times": {"this_property": ["Our DFT code, r²SCAN single point with density of states (8 atoms, 245 k-points, 1,521-point k-mesh for the density of states, spin-polarised): 29 s on 16 vCPUs (Intel Xeon)."]}}